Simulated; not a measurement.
{"formula": "Ti2RhGa2", "space_group": "P4/mbm", "property": "Bader charges", "method": {"name": "r²SCAN, with Bader's analysis of the density", "program": "our DFT code", "known_error": "In our tests on over 100 crystals, our DFT code's and VASP's mean charges of an element differed by 0.01 e in the median, and by about 0.3 e at most, in perchlorates, where our DFT code's match a calculation with all the electrons."}, "notes": ["A Bader charge is not an oxidation state: in a salt it's usually smaller, and in an alloy it also counts how the atoms share the space.", "Our own script averages the atoms' charges, and gives any maximum of the density on a bond between two like atoms of a non-metal or metalloid to those atoms.", "Electrons between the atoms, as in an electride, count as an atom's unless the density has a maximum there."], "values": {"mean_charges_e": {"Ti": 1.35, "Rh": -1.16, "Ga": -0.77}, "mean_basin_volumes_Å3": {"Ti": 11.0, "Rh": 21.5, "Ga": 16.8}}, "structure": {"cell": {"a": 6.426, "c": 3.727}, "sites": [["Ti", "4g", 0.1682, 0.6682, 0], ["Rh", "2b", 0, 0, 0.5], ["Ga", "4h", 0.3645, 0.8645, 0.5]], "relaxed_in": "r²SCAN", "starting_structure": "a calculated one from the Alexandria database"}, "ground_state": {"method": "r²SCAN", "program": "our DFT code", "energy_above_hull_meV_per_atom": 78, "magnetic_order": "none"}, "run_times": {"this_property": ["Our DFT code, r²SCAN single point with Bader charges (10 atoms, 576 k-points): 50 s on 4 vCPUs (Intel Xeon)."]}}